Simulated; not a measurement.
{"formula": "Nb3Se5Cl7", "space_group": "P2_1/m", "property": "relaxed structure and ground state", "method": {"name": "LDA", "program": "dft", "in_general": "The crystal is relaxed with density functional theory in a plane-wave PAW code, using LDA, the local density approximation, with spin. DFT starts from a learned potential's guess (PET-MAD or PET-OMat) where that lies near the starting structure, and from the starting structure too where the guess goes far. A few collinear magnetic orders are tried wherever a moment survives, and the relaxation keeps the starting symmetry unless such an order lowers it. All this is at 0 K, for perfectly ordered crystals, without zero-point energy, spin–orbit coupling, a Hubbard U or long-range dispersion forces.", "caveats": ["Its PAW files were made for PBE, and in tests two programs' LDA formation energies typically differed by 0.01 eV per atom, and by 0.02 in oxides."]}, "values": {"volume_Å3_per_atom": 23.17, "density_g_per_cm3": 4.4, "formation_energy_eV_per_atom": -1.15, "band_gap_eV": 0.73, "least_direct_gap_eV": 0.79, "magnetic_order": "none"}, "structure": {"cell": {"a": 7.472, "b": 12.403, "c": 7.871, "beta": 107.66}, "sites": [["Nb", "2e", 0.0961, 0.25, 0.01], ["Nb", "4f", 0.4763, 0.1109, 0.4377], ["Se", "2e", 0.0697, 0.25, 0.7158], ["Se", "4f", 0.2072, 0.5311, 0.3638], ["Se", "4f", 0.3093, 0.027, 0.6544], ["Cl", "2e", 0.2071, 0.25, 0.364], ["Cl", "2e", 0.5544, 0.25, 0.6842], ["Cl", "2e", 0.6778, 0.25, 0.3502], ["Cl", "4f", 0.1122, 0.615, 0.9749], ["Cl", "4f", 0.3533, 0.1159, 0.0923]], "relaxed_in": "LDA", "starting_structure": "a measured one from the Crystallography Open Database", "before_relaxation": {"space_group": "P2_1/m", "cell": {"a": 7.599, "b": 12.675, "c": 8.051, "beta": 106.27}, "sites": [["Nb", "2e", 0.0939, 0.25, 0.0223], ["Nb", "4f", 0.4767, 0.11, 0.4392], ["Se", "2e", 0.0697, 0.25, 0.7369], ["Se", "4f", 0.213, 0.5303, 0.3756], ["Se", "4f", 0.315, 0.0265, 0.657], ["Cl", "2e", 0.2108, 0.25, 0.375], ["Cl", "2e", 0.5545, 0.25, 0.6819], ["Cl", "2e", 0.6762, 0.25, 0.3532], ["Cl", "4f", 0.1094, 0.6164, 0.9596], ["Cl", "4f", 0.354, 0.1182, 0.0983]]}}, "measured": ["Measured at an unlisted temperature: a = 7.599 Å, b = 12.675 Å, c = 8.051 Å and β = 106.27° (Rijnsdorp and Jellinek, Journal of Solid State Chemistry 28, 149, 1979; COD 1525157). The relaxed volume is 6.6% smaller. In the measured cell, the relaxed fractional coordinates put every atom within 0.17 Å of its measured place."], "notes_on_the_results": {"notes": ["Relaxed Nb₃Se₅Cl₇: space group P2_1/m, 30 atoms in the primitive cell, 23.17 Å³ per atom, 4.40 g/cm³", "Neighbours: Nb1 has 1 Se at 2.26 Å and 5 Cl (2 at 2.31, 2 at 2.47 and 1 at 2.65 Å) [NbSeCl₅ octahedron, uneven bonds, angles 76 to 102°]. Nb2 has 4 Cl at 2.52 to 2.59 Å, 4 Se (1 at 2.59, 2 at 2.60 and 1 at 2.62 Å) and 1 Nb at 2.90 Å. Se1 has 1 Nb at 2.26 Å. Se2 and Se3 have 1 Se at 2.30 Å and 2 Nb at 2.59 to 2.62 Å. Cl1 has 3 Nb (2 at 2.58 and 1 at 2.65 Å). Cl2, Cl3 and Cl5 have 2 Nb at 2.47 to 2.59 Å (86 to 107° apart). Cl4 has 1 Nb at 2.31 Å.", "The strongest bonds, judged by their lengths, form chains, and the shortest contact between those is Se–Cl at 3.10 Å.", "Formation energy: −1.150 eV per atom, from bcc Nb (space group Im-3m), trigonal Se (space group P3_121) and Cl₂ molecules.", "Magnetism: no moments. No lower state came from starting with parallel or opposed spins.", "Band gap (LDA): 0.73 eV, indirect, from the zone-boundary point k = (0.5, 0, 0) to the zone-boundary point k = (0, 0, 0.5). The least direct gap is 0.79 eV, at the zone-boundary point k = (0.5, 0, 0). Here k is in the reciprocal axes of the conventional cell."]}, "run_times": {"this_calculation": ["LDA single point, 3 runs (30 atoms): from 13 s (18 k-points, light settings) to 38 s (18 k-points, spin-polarised, light settings) on 4 vCPUs (AMD EPYC), summing to 78 s.", "LDA single point (30 atoms, 64 k-points): 10 s on 16 vCPUs (AMD EPYC).", "LDA relaxation, 3 runs (30 atoms): from 13 s (60 k-points, 2 steps) to 16 s (32 k-points, 5 steps) on 16 vCPUs (AMD EPYC), summing to 43 s.", "LDA single point with band energies, 2 runs (30 atoms, 40 k-points): 17 s (bands at 36 k-points) and 27 s (bands at 100 k-points) on 16 vCPUs (AMD EPYC).", "Together these used 31 vCPU-minutes."]}}